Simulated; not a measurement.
{"formula": "NiAu5", "space_group": "Amm2", "property": "relaxed structure and formation energy", "method": {"name": "r²SCAN", "program": "dft", "known_error": "On magnetic metals in our tests, it missed measured formation enthalpies by 0.08 eV per atom and volumes by 2% on average. Its competing phases and elements may have used any of our builds. Put on one zero, their energies agreed within 0.13 meV per atom in nine of ten, but about one magnetic run in fifty ended in another state."}, "notes": ["A learned potential took the relaxation's first steps, and DFT finished it. No distortion of lower symmetry was looked for, except any that an order of spins or orbitals brings, so the crystal may be unstable against one.", "The values with spin–orbit coupling rest on a further run, with no atom moved and the spins started along c. All the others leave it out.", "The hull is built from a list of measured and predicted phases of these elements, in the same method. Most of those were relaxed by a learned potential and then loosely by DFT, which in a few left the potential's cell as it was.", "In our tests the cohesive energies of 22 transition metals missed by 0.4 eV per atom on average, and a compound carries its elements' errors in proportion.", "The states at the Fermi level are averaged over about 0.1 eV.", "A label such as Au1 counts that element's sites, in the structure's order.", "The formation energy is relative to ferromagnetic fcc Ni and fcc Au.", "r²SCAN can give a metal moments that are too large, or that the real one lacks, and can choose the wrong order."], "caution": "Some of these results are doubtful; see the notes after them.", "structure": {"cell": {"a": 4.755, "b": 2.849, "c": 14.695}, "sites": [["Ni", "2a", 0, 0, 0], ["Au", "2a", 0, 0, 0.3425], ["Au", "2a", 0, 0, 0.6568], ["Au", "2b", 0.5, 0, 0.2221], ["Au", "2b", 0.5, 0, 0.552], ["Au", "2b", 0.5, 0, 0.8904]], "relaxed_in": "r²SCAN", "before_relaxation": {"source": "a calculated one from the Alexandria database", "space_group": "Amm2", "cell": {"a": 4.775, "b": 2.908, "c": 14.779}, "sites": [["Ni", "2a", 0, 0, 0], ["Au", "2a", 0, 0, 0.3415], ["Au", "2a", 0, 0, 0.6575], ["Au", "2b", 0.5, 0, 0.2211], ["Au", "2b", 0.5, 0, 0.5509], ["Au", "2b", 0.5, 0, 0.8897]]}}, "values": {"formation_energy_eV_per_atom": 0.088, "energy_above_hull_meV_per_atom": 88, "cohesive_energy_eV_per_atom": 3.54, "band_gap_eV": 0.0, "states_at_fermi_level_per_eV_per_atom": 0.46, "unenhanced_sommerfeld_coefficient_mJ_per_K2_per_mol_of_atoms": 1.07, "density_g_per_cm3": 17.41, "volume_Å3_per_atom": 16.59, "magnetic_order": "antiferromagnetic", "kind_of_order_is_decided_in_this_method": false, "net_moment_μB_per_formula_unit": 0.0, "formation_energy_with_spin_orbit_eV_per_atom": 0.079, "band_gap_with_spin_orbit_eV": 0.0, "states_at_fermi_level_with_spin_orbit_per_eV_per_atom": 0.47, "dimensions_of_bonding": 3, "is_polar": true, "nearest_neighbours_Å": {"Ni–Au": 2.71, "Au–Au": 2.77}, "neighbours": {"Ni": "10 Au at 2.71 to 2.88 Å and 2 Ni at 2.85 Å [anticuboctahedron]", "Au1": "2 Ni at 2.72 Å and 10 Au at 2.85 to 3.08 Å [anticuboctahedron]", "Au2": "2 Ni at 2.71 Å and 10 Au at 2.83 to 3.08 Å [anticuboctahedron]", "Au3": "12 Au at 2.85 to 2.96 Å [anticuboctahedron]", "Au4": "8 Au at 2.77 to 2.88 Å and 4 Ni at 2.88 Å [anticuboctahedron]", "Au5": "10 Au (2 at 2.77, 4 at 2.85 and 4 at 2.86 Å) and 2 Ni at 2.87 Å [anticuboctahedron]"}, "lowest_mixture_of_other_formulas": [{"formula": "Au", "share_of_atoms": 0.833}, {"formula": "Ni", "share_of_atoms": 0.167}], "energy_above_that_mixture_meV_per_atom": 88}, "notes_on_the_results": {"notes": ["Another structure of this formula, one from Alexandria in space group C2/m, lies 24 meV per atom below the crystal. That structure has a formation energy of 0.064 eV per atom and 16.5 Å³ per atom, and is listed with 6 atoms in its primitive cell. On its own mesh of k-points, that structure's gap is zero in r²SCAN.", "The magnetic order is undecided, since the lowest states are too close to rank with confidence."]}, "run_times": {"relaxation_and_ground_state": ["The learned potential PET-OMat, first guess at the structure, which DFT may not use (6 atoms): 8 s on 4 vCPUs (AMD EPYC).", "r²SCAN single point, 7 runs (6 atoms): from 28 s (450 k-points, light settings) to 92 s (800 k-points, spin-polarised, light settings) on 4 vCPUs (Intel Xeon), summing to 6.5 min.", "r²SCAN single point, 14 runs (spin-polarised): from 14 s (6 atoms, 972 k-points) to 4.7 min (24 atoms, 200 k-points, light settings) on 16 vCPUs, summing to 16 min.", "r²SCAN relaxation, 5 runs (spin-polarised): from 24 s (6 atoms, 960 k-points, 6 steps) to 4.5 min (24 atoms, 240 k-points, 6 steps) on 16 vCPUs, summing to 7.7 min.", "r²SCAN single point with band energies (24 atoms, 240 k-points, bands at 113 k-points, spin-polarised): 6.4 min on 16 vCPUs (Intel Xeon).", "r²SCAN single point with density of states (24 atoms, 42 k-points, 336-point k-mesh for the density of states, spin-polarised): 2.8 min on 16 vCPUs (Intel Xeon).", "r²SCAN+SOC single point with density of states (24 atoms, 42 k-points, 336-point k-mesh for the density of states): 6.3 min on 16 vCPUs (Intel Xeon).", "Together these used 11 vCPU-hours."]}}